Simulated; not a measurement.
{"formula": "Na3Ac2UTe6", "space_group": "C2/m", "property": "Bader charges", "method": {"name": "r²SCAN+rVV10, with Bader's analysis of the density", "program": "our DFT code", "known_error": "In our tests on over 100 crystals, our DFT code's and VASP's mean charges of an element differed by 0.01 e in the median, and by about 0.3 e at most, in perchlorates, where our DFT code's match a calculation with all the electrons."}, "notes": ["Sites are numbered by element in the order of the structure's list, and are given only where an element's atoms differ by 0.05 e or more.", "A Bader charge is not an oxidation state: in a salt it's usually smaller, and in an alloy it also counts how the atoms share the space.", "Our own script averages the atoms' charges, and gives any maximum of the density on a bond between two like atoms of a non-metal or metalloid to those atoms.", "The values leave out spin–orbit coupling.", "The remaining notes are on the crystal's structure and ground state.", "A partly filled 5f shell has several states in r²SCAN, and a calculation can end in one that is up to 0.1 eV per atom above the lowest, with another gap and another ranking of the magnetic orders.", "The ground state's moments on uranium are the spins alone, without the orbital moments that spin–orbit coupling brings. The real moments on uranium, and their order, may be quite different, or they may vanish.", "With moments on an open 5f shell, the gap in r²SCAN+rVV10 was typically one to two thirds of HSE06's in our tests, both without spin–orbit coupling, which may narrow them.", "With spin–orbit coupling a gap in r²SCAN+rVV10 is usually too narrow, so it needn't be nearer the real one than the gap without.", "r²SCAN+rVV10 can choose the wrong magnetic order, or give one to a crystal that really has none."], "caution": "The crystal's structure or ground state is in some doubt; see the notes after the results.", "structure": {"cell": {"a": 20.073, "b": 4.676, "c": 9.196, "beta": 101.74}, "sites": [["Na", "2a", 0, 0, 0], ["Na", "4i", 0.3326, 0, 0.6667], ["Ac", "4i", 0.3347, 0, 0.17], ["U", "2c", 0, 0, 0.5], ["Te", "4i", 0.1629, 0, 0.575], ["Te", "4i", 0.1654, 0, 0.0861], ["Te", "4i", 0.4977, 0, 0.7382]], "relaxed_in": "r²SCAN+rVV10", "starting_structure": "a calculated one from the Alexandria database"}, "values": {"mean_charges_e": {"Na": 0.86, "Ac": 1.9, "U": 1.73, "Te": -1.35}, "charges_of_unlike_sites_e": {"Te1": -1.35, "Te2": -1.39, "Te3": -1.32}, "mean_basin_volumes_Å3": {"Na": 10.5, "Ac": 27.2, "U": 25.0, "Te": 52.0}}, "ground_state": {"method": "r²SCAN+rVV10", "program": "our DFT code", "energy_above_hull_meV_per_atom": 6, "magnetic_order": "antiferromagnetic"}, "notes_on_the_results": {"notes": ["The remaining notes are on the crystal's structure and ground state.", "The ground state's band edges weren't searched for again with spin–orbit coupling, so its gap with that may be too wide."]}, "run_times": {"this_property": ["Our DFT code, r²SCAN+rVV10 single point with Bader charges (24 atoms, 48 k-points, spin-polarised): 49 min on 16 vCPUs (Intel Xeon)."]}}